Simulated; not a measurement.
{"formula": "BaPdSn2Ge", "space_group": "I4mm", "property": "Bader charges", "method": {"name": "r²SCAN, with Bader's analysis of the density", "program": "our DFT code", "known_error": "In our tests on over 100 crystals, our DFT code's and VASP's mean charges of an element differed by 0.01 e in the median, and by about 0.3 e at most, in perchlorates, where our DFT code's match a calculation with all the electrons."}, "notes": ["A Bader charge is not an oxidation state: in a salt it's usually smaller, and in an alloy it also counts how the atoms share the space.", "Our own script averages the atoms' charges, and gives any maximum of the density on a bond between two like atoms of a non-metal or metalloid to those atoms.", "Electrons between the atoms, as in an electride, count as an atom's unless the density has a maximum there.", "The values leave out spin–orbit coupling."], "values": {"mean_charges_e": {"Ba": 1.26, "Pd": -0.85, "Sn": 0.05, "Ge": -0.52}, "mean_basin_volumes_Å3": {"Ba": 26.6, "Pd": 23.7, "Sn": 25.7, "Ge": 24.8}}, "structure": {"cell": {"a": 4.791, "c": 11.015}, "sites": [["Ba", "2a", 0, 0, 0], ["Pd", "2a", 0, 0, 0.3596], ["Sn", "4b", 0, 0.5, 0.2452], ["Ge", "2a", 0, 0, 0.5878]], "relaxed_in": "r²SCAN", "starting_structure": "a calculated one from the Open Quantum Materials Database"}, "ground_state": {"method": "r²SCAN", "program": "our DFT code", "energy_above_hull_meV_per_atom": 2, "magnetic_order": "none"}, "run_times": {"this_property": ["Our DFT code, r²SCAN single point with Bader charges (5 atoms, 864 k-points): 24 s on 4 vCPUs (AMD EPYC)."]}}